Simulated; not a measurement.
{"material": "amorphous SiO₂/largely crystalline HfO₂ with an oxide layer of 75% V and 25% Zr", "family": "dipole layers between amorphous silica and largely crystalline hafnia", "design": {"dopant": "Zr", "codopant": "V", "share": 75}, "added_cations_1e14_per_cm2": {"V": 5.44, "Zr": 1.81}, "method": "Learned potentials made this structure. NEP89 quenched the two films, and PET-MAD relaxed them, and then, with every mass set to 25 u, melted the middle of the stack at 5000 K, held it at 3200 K for 4.5 ps, cooled it to 1400 K in 9 ps and then to 100 K, and relaxed it. r²SCAN at 500 eV (PAW, Γ point, dipole correction) then relaxed it for up to 12 steps, towards 0.12 eV/Å. Atoms tagged 0 stayed where the potentials put them, and those tagged 2 moved as one body. The undoped stacks' and crystalline oxides' values were calculated beforehand in the DFT code, with the same PAW files. A threshold shift is the vacuum step of a blank, which is the same stack with a layer of HfO₂, less this stack's.", "check_against_measurements": "This method missed its check: for six elements, differences between mean shifts were 0.32 V off, where 0.25 was allowed and predicting no change gives 0.44. That supports a large change's direction, and not its size. The other quantities are unchecked. No measured shift was compared for V. No measured shift was compared for Zr.", "limits": "There is no silicon channel, gate metal or fixed charge, and the layer was put at the interface by hand. The potentials have no explicit long-range electrostatics. PET-MAD's energies favour large dipoles more than r²SCAN's do, so it probably exaggerates differences between layers. The slab's free faces can set its gap. The melt's height is fixed by an assumed volume for each oxide, which the added thickness mostly repeats.", "note": "This is one small glass. Its step scatters from glass to glass by 0.6 to 1.2 V, depending on the layer, so only the mean of many is a prediction. A state's shares are as the DFT code divides it among the atoms, and another division would give other shares.", "zero_of_the_shifts": "The blank only adds HfO₂ to HfO₂, which should shift nothing, yet its vacuum step lies 0.26 ± 0.05 V from that of the stack with no layer, for an unknown cause. So the zero of these shifts is unsure by about that much, and those from the blank were mostly more negative than the measured ones. This layer's mean shift is negative from the blank and positive from the stack with no layer, so the calculation doesn't show which way it moves a threshold.", "threshold_shift_of_all_cells_V": {"mean": -0.141, "standard_error": 0.065, "cells": 125, "mean_from_the_stack_with_no_layer": 0.126}, "r2SCAN": {"vacuum_step_hafnia_less_silica_eV": -0.971, "slab_gap_eV": 2.256, "highest_filled_state_shares": {"O": 0.95, "Si": 0.0, "Hf": 0.05, "V": 0.0, "Zr": 0.0}, "lowest_empty_state_shares": {"O": 0.28, "Si": 0.0, "Hf": 0.01, "V": 0.71, "Zr": 0.0}, "threshold_shift_V": -0.651, "largest_force_left_eV_per_angstrom": 0.112, "dopants": {"V": {"effective_coordination_number": 3.71, "oxygen_bond_angstrom": 1.703, "share_of_its_oxygens_on_Si": 0.33, "share_of_its_oxygens_on_Hf": 0.24}, "Zr": {"effective_coordination_number": 5.76, "oxygen_bond_angstrom": 2.111, "share_of_its_oxygens_on_Si": 0.15, "share_of_its_oxygens_on_Hf": 0.62}}, "Si_O_Si_bridges": 44, "oxygens_on_one_Si": 8, "O_O_bonds": 0}, "structure_from_the_learned_potentials": {"cell_angstrom": [10.5, 10.5, 30.0], "elements": "O Si O Si O O O Si Si Si Si O O O O O O O Si O O O O O O O O Si Si O O O Si Si Si Si O O O O O Si O Si Si O O Si O O O Si Si Si O O Si O O O O O O O O O O Si Si O O Si O O O O Hf O Hf O Hf O O O O O O O Hf O O O O Hf O Hf Hf Hf Hf Hf O O O O O O O O Hf Hf O O O O O O O O Hf Hf O O Hf O Hf O O Hf O Hf O Hf O O Hf O Hf O Hf Hf O Hf O O O O O O O O V O Zr O V O O O O O V V V V O O O O O Zr O", "tags": "111000110111011110001100110111010010110011110001111000000001000001000001122112111111121221121221221122221211112111222112122222222112112122121122111111111111111111111111111", "positions_angstrom": [[7.227, 6.658, 14.356], [10.022, 4.718, 12.769], [6.254, 2.594, 9.823], [8.991, 2.382, 6.48], [5.299, 9.043, 7.379], [9.316, 6.219, 5.394], [9.264, 3.426, 12.106], [8.501, 1.999, 11.905], [4.609, 7.704, 7.962], [0.774, 5.297, 10.186], [5.796, 2.776, 11.384], [1.772, 9.368, 8.965], [9.418, 9.768, 7.742], [8.997, 0.824, 12.897], [6.976, 5.644, 9.924], [2.553, 8.265, 11.259], [4.275, 5.251, 9.671], [3.86, 3.095, 8.267], [1.38, 1.75, 6.839], [6.755, 5.609, 5.386], [0.07, 4.264, 14.21], [4.545, 7.958, 9.526], [10.026, 8.776, 5.393], [5.055, 3.831, 6.128], [6.96, 2.222, 12.34], [8.512, 1.484, 10.338], [8.08, 2.36, 7.834], [4.197, 8.126, 11.09], [8.733, 7.268, 13.991], [1.531, 6.64, 9.686], [10.437, 7.407, 7.592], [4.686, 9.534, 11.724], [5.292, 5.45, 6.06], [2.692, 6.386, 6.411], [2.368, 0.352, 9.246], [8.342, 5.941, 9.02], [5.582, 4.332, 11.712], [9.706, 5.375, 9.717], [0.071, 2.704, 6.752], [8.96, 0.892, 5.776], [1.794, 4.138, 9.673], [8.448, 10.345, 14.061], [9.2, 6.134, 12.938], [1.432, 8.209, 10.056], [9.948, 10.167, 6.243], [8.339, 5.241, 7.579], [8.464, 3.611, 5.561], [7.402, 1.652, 9.131], [8.649, 8.804, 13.495], [10.398, 2.938, 16.763], [3.041, 0.422, 13.45], [4.161, 2.634, 6.745], [5.199, 0.071, 7.894], [8.218, 5.172, 5.96], [0.951, 0.298, 6.241], [2.693, 2.35, 6.074], [10.4, 7.28, 5.961], [2.547, 5.174, 7.504], [3.906, 0.121, 8.872], [10.304, 8.479, 10.078], [8.208, 7.57, 8.861], [5.4, 6.366, 7.427], [3.919, 6.022, 5.377], [6.625, 0.3, 8.602], [1.715, 1.569, 8.402], [2.229, 0.625, 10.843], [4.995, 1.237, 6.768], [9.597, 8.398, 8.591], [3.162, 4.442, 8.832], [3.12, 7.67, 7.305], [1.366, 6.71, 5.559], [5.522, 5.57, 10.683], [5.233, 6.162, 20.968], [1.754, 9.689, 24.619], [1.755, 6.191, 24.623], [7.707, 7.94, 18.854], [3.957, 4.376, 20.481], [1.752, 2.688, 24.619], [6.45, 9.666, 19.297], [0.035, 6.252, 20.932], [3.881, 0.952, 20.528], [2.574, 4.228, 18.931], [2.035, 4.497, 15.771], [9.771, 7.376, 15.289], [2.219, 7.977, 19.091], [4.159, 4.441, 22.61], [9.05, 0.347, 15.496], [9.408, 4.446, 22.608], [2.904, 7.94, 24.195], [5.266, 9.717, 20.964], [0.019, 9.692, 20.696], [9.412, 7.939, 22.61], [2.747, 9.742, 20.684], [2.901, 0.939, 24.192], [6.679, 0.942, 22.806], [1.398, 6.05, 19.074], [0.318, 9.689, 23.09], [5.569, 6.19, 23.094], [3.751, 7.932, 20.516], [9.105, 7.908, 20.496], [9.405, 0.945, 22.607], [1.434, 4.441, 22.805], [9.445, 9.693, 24.558], [9.443, 2.693, 24.559], [5.188, 7.957, 19.083], [9.446, 6.191, 24.565], [7.89, 6.267, 20.871], [10.169, 7.529, 18.769], [1.341, 9.772, 19.07], [9.142, 4.604, 20.491], [6.683, 4.442, 22.804], [0.04, 2.515, 20.986], [10.368, 1.078, 18.765], [7.967, 9.668, 20.75], [4.155, 0.94, 22.609], [7.006, 6.19, 24.622], [4.196, 9.692, 24.567], [8.842, 4.981, 15.999], [6.5, 2.618, 19.042], [8.15, 0.941, 24.191], [8.065, 2.804, 20.302], [4.196, 6.188, 24.563], [8.155, 7.94, 24.194], [1.438, 7.94, 22.803], [2.901, 4.438, 24.193], [7.002, 2.693, 24.62], [6.686, 7.939, 22.805], [5.565, 2.692, 23.093], [7.004, 9.689, 24.62], [9.145, 0.903, 20.464], [6.82, 10.36, 14.424], [5.566, 9.69, 23.094], [2.136, 7.242, 15.143], [7.882, 0.679, 18.787], [0.316, 2.691, 23.09], [5.972, 10.107, 17.181], [8.153, 4.441, 24.193], [1.43, 0.94, 22.803], [1.337, 2.688, 19.396], [0.318, 6.192, 23.094], [2.747, 2.657, 20.861], [6.443, 6.269, 19.327], [4.161, 7.946, 22.612], [4.192, 2.69, 24.562], [5.299, 2.705, 20.958], [5.038, 6.835, 11.637], [0.349, 5.822, 17.11], [2.773, 6.099, 20.63], [7.431, 2.676, 17.258], [3.069, 6.234, 17.473], [3.592, 0.453, 11.986], [5.499, 4.417, 19.025], [8.956, 1.486, 17.136], [5.309, 0.99, 19.091], [5.919, 6.551, 15.503], [0.743, 5.122, 11.792], [0.96, 9.293, 17.008], [5.138, 8.11, 15.463], [8.223, 5.286, 18.668], [0.118, 4.352, 19.219], [6.409, 9.334, 15.81], [0.842, 8.417, 15.527], [10.425, 4.46, 15.98], [2.945, 5.854, 15.89], [6.481, 6.25, 17.043], [4.464, 1.95, 11.732], [4.615, 5.506, 15.156], [0.827, 9.43, 14.325], [7.72, 8.429, 16.26], [8.891, 6.701, 17.352], [2.441, 0.975, 18.91]]}, "structure_after_r2SCAN": {"cell_angstrom": [10.5, 10.5, 30.0], "elements": "O Si O Si O O O Si Si Si Si O O O O O O O Si O O O O O O O O Si Si O O O Si Si Si Si O O O O O Si O Si Si O O Si O O O Si Si Si O O Si O O O O O O O O O O Si Si O O Si O O O O Hf O Hf O Hf O O O O O O O Hf O O O O Hf O Hf Hf Hf Hf Hf O O O O O O O O Hf Hf O O O O O O O O Hf Hf O O Hf O Hf O O Hf O Hf O Hf O O Hf O Hf O Hf Hf O Hf O O O O O O O O V O Zr O V O O O O O V V V V O O O O O Zr O", "tags": "111000110111011110001100110111010010110011110001111000000001000001000001122112111111121221121221221122221211112111222112122222222112112122121122111111111111111111111111111", "positions_angstrom": [[7.247, 6.216, 14.254], [10.103, 4.382, 12.71], [6.347, 2.615, 9.826], [8.991, 2.382, 6.48], [5.299, 9.043, 7.379], [9.316, 6.219, 5.394], [9.402, 3.072, 12.043], [8.516, 1.723, 11.874], [4.609, 7.704, 7.962], [0.763, 5.229, 10.171], [5.871, 2.751, 11.382], [1.778, 9.353, 8.981], [9.418, 9.768, 7.742], [8.902, 0.455, 12.804], [6.971, 5.648, 9.911], [2.542, 8.217, 11.259], [4.268, 5.221, 9.704], [3.86, 3.095, 8.267], [1.38, 1.75, 6.839], [6.755, 5.609, 5.386], [0.161, 3.91, 14.135], [4.532, 7.937, 9.527], [10.026, 8.776, 5.393], [5.055, 3.831, 6.128], [7.008, 2.114, 12.32], [8.512, 1.284, 10.291], [8.08, 2.36, 7.834], [4.184, 8.096, 11.095], [8.745, 6.855, 13.924], [1.5, 6.6, 9.715], [10.437, 7.407, 7.592], [4.655, 9.518, 11.715], [5.292, 5.45, 6.06], [2.692, 6.386, 6.411], [2.366, 0.345, 9.25], [8.342, 5.941, 9.02], [5.655, 4.306, 11.722], [9.689, 5.348, 9.727], [0.071, 2.704, 6.752], [8.96, 0.892, 5.776], [1.778, 4.095, 9.608], [8.434, 9.914, 13.957], [9.208, 5.743, 12.854], [1.425, 8.178, 10.058], [9.948, 10.167, 6.243], [8.339, 5.241, 7.579], [8.464, 3.611, 5.561], [7.427, 1.621, 9.118], [8.684, 8.385, 13.392], [10.372, 2.399, 16.642], [3.094, 0.489, 13.451], [4.161, 2.634, 6.745], [5.199, 0.071, 7.894], [8.218, 5.172, 5.96], [0.951, 0.298, 6.241], [2.693, 2.35, 6.074], [10.4, 7.28, 5.961], [2.547, 5.174, 7.504], [3.906, 0.121, 8.872], [10.304, 8.47, 10.074], [8.208, 7.57, 8.861], [5.4, 6.366, 7.427], [3.919, 6.022, 5.377], [6.625, 0.3, 8.602], [1.715, 1.569, 8.402], [2.235, 0.612, 10.851], [4.995, 1.237, 6.768], [9.597, 8.398, 8.591], [3.162, 4.442, 8.832], [3.12, 7.67, 7.305], [1.366, 6.71, 5.559], [5.537, 5.545, 10.693], [5.15, 5.545, 20.857], [1.634, 9.062, 24.529], [1.634, 5.564, 24.533], [7.662, 7.353, 18.758], [3.899, 3.755, 20.385], [1.632, 2.062, 24.53], [6.388, 9.06, 19.215], [-0.058, 5.642, 20.836], [3.793, 0.331, 20.439], [2.523, 3.61, 18.839], [2.073, 3.944, 15.715], [9.794, 6.918, 15.207], [2.189, 7.359, 18.995], [4.039, 3.815, 22.52], [9.084, -0.147, 15.38], [9.288, 3.82, 22.518], [2.784, 7.313, 24.105], [5.166, 9.082, 20.866], [-0.077, 9.085, 20.618], [9.292, 7.312, 22.52], [2.654, 9.115, 20.61], [2.781, 0.313, 24.102], [6.559, 0.315, 22.716], [1.354, 5.439, 19.02], [0.198, 9.062, 23.0], [5.449, 5.564, 23.004], [3.698, 7.315, 20.421], [9.02, 7.306, 20.415], [9.285, 0.319, 22.517], [1.314, 3.815, 22.715], [9.325, 9.066, 24.468], [9.323, 2.067, 24.469], [5.145, 7.344, 18.983], [9.326, 5.564, 24.475], [7.798, 5.649, 20.77], [10.141, 6.986, 18.703], [1.273, 9.137, 19.014], [9.073, 3.997, 20.392], [6.563, 3.816, 22.714], [-0.056, 1.901, 20.893], [10.306, 0.488, 18.684], [7.868, 9.064, 20.675], [4.035, 0.314, 22.519], [6.886, 5.564, 24.532], [4.076, 9.065, 24.477], [8.84, 4.475, 15.884], [6.436, 1.98, 18.936], [8.03, 0.315, 24.101], [7.981, 2.205, 20.201], [4.076, 5.562, 24.473], [8.035, 7.313, 24.104], [1.318, 7.314, 22.714], [2.781, 3.812, 24.104], [6.882, 2.066, 24.531], [6.566, 7.313, 22.715], [5.445, 2.065, 23.003], [6.884, 9.063, 24.53], [9.063, 0.3, 20.38], [6.818, 9.895, 14.34], [5.446, 9.063, 23.004], [2.172, 6.7, 15.114], [7.818, 0.082, 18.698], [0.196, 2.065, 23.0], [5.946, 9.565, 17.085], [8.033, 3.815, 24.103], [1.31, 0.314, 22.713], [1.275, 2.071, 19.321], [0.198, 5.565, 23.004], [2.664, 2.046, 20.78], [6.382, 5.657, 19.219], [4.04, 7.32, 22.522], [4.072, 2.064, 24.472], [5.207, 2.077, 20.855], [5.036, 6.811, 11.637], [0.343, 5.281, 17.039], [2.698, 5.477, 20.556], [7.424, 2.099, 17.18], [3.139, 5.623, 17.429], [3.614, 0.47, 11.976], [5.474, 3.797, 18.934], [8.954, 0.936, 17.058], [5.235, 0.36, 19.01], [5.935, 6.048, 15.397], [0.784, 4.906, 11.746], [0.952, 8.742, 16.927], [5.137, 7.595, 15.378], [8.224, 4.74, 18.558], [0.068, 3.745, 19.136], [6.406, 8.831, 15.709], [0.897, 7.899, 15.431], [10.425, 3.954, 15.909], [2.988, 5.29, 15.838], [6.488, 5.71, 16.937], [4.513, 1.938, 11.659], [4.644, 4.999, 15.027], [0.958, 8.929, 14.24], [7.717, 7.928, 16.167], [8.86, 6.17, 17.285], [2.372, 0.351, 18.841]]}, "run_times": ["melt and quench of 2 cells with the learned potential PET-MAD, 64 runs (171 atoms): 2,370 to 6,006 s each on 4 vCPUs (AMD EPYC, Intel Xeon).", "r²SCAN relaxation, 128 runs (171 atoms): 114 to 1,258 s each on 16 vCPUs (AMD EPYC, Intel Xeon).", "HSE06 single point, 3 runs (171 atoms): 1,173 to 1,382 s each on 16 vCPUs (Intel Xeon)."]}